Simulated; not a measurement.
{"formula": "Ca2TaN3", "space_group": "Cmc2_1", "property": "piezoelectric response", "method": {"name": "r²SCAN, from the Berry phases and stresses of strained cells, the Born charges and the vibrations at Γ, at 0 K", "program": "dft", "known_error": "In our tests of r²SCAN on three crystals like wurtzite, d₃₃ was 2 to 20% from the measured one, and a soft crystal's coefficients, or those whose electrons' and atoms' parts largely cancel, can be much further off."}, "notes": ["The coefficients are the independent ones of one domain, in Voigt's notation, with x along a and y in the plane of a and b. e is for a held strain, and d for a free crystal. Both change sign in the inverted crystal.", "The values leave out spin–orbit coupling.", "The remaining notes are on the crystal's structure and ground state.", "The gap in r²SCAN is typically 20 to 30% too narrow, by our tests.", "With spin–orbit coupling a gap in r²SCAN is usually too narrow, so it needn't be nearer the real one than the gap without."], "values": {"largest_longitudinal_e_C_per_m2": 1.65, "largest_longitudinal_d_pC_per_N": 38.6, "largest_shear_d_pC_per_N": 41.6, "size_of_hydrostatic_d_pC_per_N": 14.9, "largest_longitudinal_g_mV_m_per_N": 207, "largest_thickness_coupling_k2_percent": 20.9, "largest_shear_thickness_coupling_k2_percent": 28.2, "largest_clamped_film_e31f_C_per_m2": 1.91, "largest_harvesting_figure_GPa": 25.2, "e_C_per_m2": {"e15": 0.17, "e24": 0.08, "e31": 0.34, "e32": 0.41, "e33": -1.65}, "d_pC_per_N": {"d15": 2.5, "d24": 1.0, "d31": 8.4, "d32": 15.3, "d33": -38.6}, "elastic_constants_GPa": {"C11": 172, "C12": 99.9, "C13": 68.2, "C22": 178, "C23": 81.9, "C33": 90.1, "C44": 79.0, "C55": 70.0, "C66": 22.5}}, "structure": {"cell": {"a": 11.34, "b": 6.696, "c": 5.123}, "sites": [["Ca", "8b", 0.1648, 0.1637, 0], ["Ta", "4a", 0, 0.3408, 0.4668], ["N", "4a", 0, 0.3747, 0.0876], ["N", "8b", 0.1428, 0.1914, 0.5249]], "relaxed_in": "r²SCAN", "starting_structure": "a calculated one from the Alexandria database"}, "ground_state": {"method": "r²SCAN", "program": "dft", "energy_above_hull_meV_per_atom": 0, "magnetic_order": "none"}, "notes_on_the_results": {"notes": ["The longitudinal e is largest in size along c, at −1.65 C/m². Of that, +0.48 comes from the electrons with the atoms held, and −2.13 from the atoms' shifts.", "A plate's most nearly longitudinal thickness vibration has a coupling k² of up to 20.9%, with the plate's normal along c. Along it, the static permittivity with the cell held is 12.9, and the stiffness against stretching is 90 GPa. A shear thickness vibration's k² is up to 28.2%, with the normal along (x, y, z) = (0.00, 0.55, 0.83). Its motion is along (x, y, z) = (0.00, −0.68, 0.73), with an e of 0.97 C/m² in size and a stiffness at zero field of 23.3 GPa. The static permittivity along that normal is 11.7.", "In a film that its substrate holds in the plane, the transverse coefficient e₃₁,f, which is the charge on its faces for a stretch in the plane, is up to 1.91 C/m² in size, with the film's normal along c. With that normal, e₃₁,f is +1.91 C/m² for a stretch along (x, y, z) = (0.00, 1.00, 0.00), against +1.59 for one across that. Of the +1.91, −0.75 comes from the electrons with the atoms held, and +2.66 from the atoms' shifts. The harvesting figure e₃₁,f²/ε is up to 25.2 GPa, with the normal along c, where the film's relative permittivity is 16.3.", "In size, the largest longitudinal d is 38.6 pC/N, along c. The largest voltage coefficient g of a plate with electrodes on its faces, which is d over the free crystal's permittivity, both along its normal, is 207 mV m/N, along c. The largest shear coefficient of any cut is 41.6 pC/N in size, with the field along (x, y, z) = (0.00, 0.57, 0.82), and the shear in a plane that contains the field. The hydrostatic coefficient, which is the polarisation that an equal pressure on all sides gives, is 14.9 pC/N in size. For a field along the polar axis, in whichever sense gives the larger result, the least of the three principal strain coefficients is −15.3 pC/N."]}, "run_times": {"this_property": ["r²SCAN DFPT Γ-point phonons, permittivity and Born charges with their ground state (12 atoms, 48 k-points, further k-points of its own for the field's response): 22 s on 16 vCPUs (AMD EPYC).", "r²SCAN single point with Berry-phase polarisation, 7 runs (12 atoms, 80 k-points): 11 to 15 s each on 4 vCPUs (AMD EPYC), summing to 92 s.", "Together these used 12 vCPU-minutes."]}}